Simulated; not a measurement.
{"formula": "ZnTa2O6", "space_group": "P4_2/mnm", "property": "the electronic and static permittivities, Born charges and optical vibrations at Γ", "method": {"name": "the dielectric response, starting from the crystal as relaxed in PBE", "program": "our DFT code", "run_in": "PBE", "as_run": ["Our DFT code calculated the response to a field and the vibrations at Γ by perturbation theory in PBE, for the relaxed crystal."], "by_quantity": ["birefringence: PBE, of the electrons alone, at long wavelengths; in size", "refractive index: PBE, of the electrons alone, at long wavelengths"], "in_general": "Perturbation theory gives the electronic permittivity and, except in most magnets, the Born charges. Where it can't take the ground state's functional, another stands in. Harmonic vibrations give the ions' part. Against measurements, r²SCAN's electronic permittivity was typically 5% off (HSE06's 2%), at worst 31% high or 66% low, and the top frequency 3%. Across 120 crystals, r²SCAN's static permittivity was typically 4% off below 20, and 21% above. Our DFT code gives the electrons' response and force constants. A repeat uses VASP. Our own scripts take slopes where runs give only forces or Berry phases, impose symmetry and sum rules, find the modes, and apply Gonze and Lee's formulas.", "caveats": ["This is the trirutile form. The usual form is orthorhombic, so a measurement may be of that."]}, "notes": ["Our DFT code calculated the response to a field and the vibrations at Γ by perturbation theory in PBE, for the relaxed crystal."], "structure": {"cell": {"a": 4.796, "c": 9.246}, "sites": [["Zn", "2a", 0, 0, 0], ["Ta", "4e", 0, 0, 0.3317], ["O", "4f", 0.3123, 0.3123, 0], ["O", "8j", 0.2949, 0.2949, 0.3219]], "relaxed_in": "PBE", "starting_structure": "a calculated one from the Materials Cloud three-dimensional crystals database, as copied in the data set Massive Atomic Diversity"}, "values": {"electronic_permittivity": 5.56, "static_permittivity": 46.5, "refractive_index": 2.358, "birefringence": 0.079, "lowest_optical_vibration_at_Γ_in_cm⁻¹": 23, "highest_vibration_at_Γ_without_the_longitudinal_shift_in_cm⁻¹": 852, "highest_vibration_at_Γ_with_the_longitudinal_shift_in_cm⁻¹": 852}, "notes_on_the_results": {"notes": ["Electronic permittivity ε∞, with the ions held: 5.44 in the plane of a and b and 5.81 along c, with a mean of 5.56. Well below the gap and above the vibrations, the mean gives a refractive index of 2.358, and the birefringence is 0.079, with the higher index for a field along c.", "Born charges in e, as means over directions: Zn +2.70 (principal values +2.31, +2.86 and +2.93), Ta +7.37 (principal values +6.26, +7.86 and +8.00), O1 −2.71 (principal values −4.12, −2.80 and −1.22), O2 −3.00 (principal values −5.56, −2.12 and −1.33).", "Static permittivity, with the ions free and the cell held: 48.0 in the plane of a and b and 43.7 along c, with a mean of 46.5. Of the 41.0 that the ions add to the mean, 17.5 comes from the vibration at 195 cm⁻¹ (kinetic energy 71% O and 25% Ta), 8.74 from that at 249 cm⁻¹ (66% O and 28% Ta) and 5.94 from that at 137 cm⁻¹ (82% Zn and 11% O). The lowest vibration that adds 0.1 or more is at 83 cm⁻¹ (80% Zn and 18% Ta), and adds 1.77. The polar vibrations' mean frequency, weighted by what each adds and taken over inverse squares, is 178 cm⁻¹.", "Optical vibrations at Γ, without the longitudinal shift, run from 23 to 852 cm⁻¹, and number 51. The lowest one's kinetic energy is 99% Ta, and the highest one's 99% O. With the field that a long polar wave brings, the polar vibrations reach 844 cm⁻¹ at most, so the highest frequency is still the 852 of one that isn't polar."]}, "run_times": {"this_calculation": ["Our DFT code, PBE DFPT Γ-point phonons, permittivity and Born charges with their ground state (18 atoms, 64 k-points, 64-point k-mesh for the field's response in a reduced basis): 66 s on 16 vCPUs (AMD EPYC)."]}}